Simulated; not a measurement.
{"material": "amorphous SiO₂/largely crystalline HfO₂ with an oxide layer of 50% Lu and 50% P", "family": "dipole layers between amorphous silica and largely crystalline hafnia", "design": {"dopant": "P", "codopant": "Lu", "share": 50}, "added_cations_1e14_per_cm2": {"Lu": 3.63, "P": 3.63}, "method": "Learned potentials made this structure. NEP89 quenched the two films, and PET-MAD relaxed them, and then, with every mass set to 25 u, melted the middle of the stack at 5000 K, held it at 3200 K for 4.5 ps, cooled it to 1400 K in 9 ps and then to 100 K, and relaxed it. r²SCAN at 500 eV (PAW, Γ point, dipole correction) then relaxed it for up to 12 steps, towards 0.12 eV/Å. Atoms tagged 0 stayed where the potentials put them, and those tagged 2 moved as one body. The undoped stacks' and crystalline oxides' values were calculated beforehand in the DFT code, with the same PAW files. A threshold shift is the vacuum step of a blank, which is the same stack with a layer of HfO₂, less this stack's. In trials with P alone, no chain of bonds joined the silica to the hafnia in 3 of 16 cells. The shift of such a cell is that of two separate faces with the oxide between them, and not of a bonded gate stack.", "check_against_measurements": "This method missed its check: for six elements, differences between mean shifts were 0.32 V off, where 0.25 was allowed and predicting no change gives 0.44. That supports a large change's direction, and not its size. The other quantities are unchecked. No measured shift was compared for Lu. No measured shift was compared for P.", "limits": "There is no silicon channel, gate metal or fixed charge, and the layer was put at the interface by hand. The potentials have no explicit long-range electrostatics. PET-MAD's energies favour large dipoles more than r²SCAN's do, so it probably exaggerates differences between layers. The slab's free faces can set its gap. The melt's height is fixed by an assumed volume for each oxide, which the added thickness mostly repeats.", "note": "This is one small glass. Its step scatters from glass to glass by 0.6 to 1.2 V, depending on the layer, so only the mean of many is a prediction. A state's shares are as the DFT code divides it among the atoms, and another division would give other shares.", "zero_of_the_shifts": "The blank only adds HfO₂ to HfO₂, which should shift nothing, yet its vacuum step lies 0.26 ± 0.05 V from that of the stack with no layer, for an unknown cause. So the zero of these shifts is unsure by about that much, and those from the blank were mostly more negative than the measured ones.", "threshold_shift_of_all_cells_V": {"mean": -0.295, "standard_error": 0.094, "cells": 126, "mean_from_the_stack_with_no_layer": -0.034}, "r2SCAN": {"vacuum_step_hafnia_less_silica_eV": -1.441, "slab_gap_eV": 3.864, "highest_filled_state_shares": {"O": 0.95, "Si": 0.0, "Hf": 0.04, "P": 0.0, "Lu": 0.01}, "lowest_empty_state_shares": {"O": 0.45, "Si": 0.0, "Hf": 0.54, "P": 0.0, "Lu": 0.0}, "threshold_shift_V": -0.234, "largest_force_left_eV_per_angstrom": 0.104, "dopants": {"Lu": {"effective_coordination_number": 4.95, "oxygen_bond_angstrom": 2.165, "share_of_its_oxygens_on_Si": 0.44, "share_of_its_oxygens_on_Hf": 0.39}, "P": {"effective_coordination_number": 3.95, "oxygen_bond_angstrom": 1.536, "share_of_its_oxygens_on_Si": 0.12, "share_of_its_oxygens_on_Hf": 0.62}}, "Si_O_Si_bridges": 40, "oxygens_on_one_Si": 16, "O_O_bonds": 0}, "structure_from_the_learned_potentials": {"cell_angstrom": [10.5, 10.5, 30.0], "elements": "O O O Si O O O Si Si Si O O O O Si O O O O O O O O O O Si Si O O O Si Si O Si O O Si O O O Si Si Si O Si O O Si O O O O O O O O Si O Si O O Si Si O Si O Si Si O Si O O O Hf O O Hf O O Hf O O O Hf O O Hf Hf Hf O O Hf Hf O O O Hf Hf O O O O O O O Hf O Hf Hf Hf O O O O O O O Hf O O Hf O O Hf O Hf O O O Hf Hf O Hf O O O O O O O O Hf Hf O P Lu O P O O Lu O O P P O O O O O O O O Lu O Lu O O", "tags": "100111011010110110000010100110101110001000001010011100100010110000110111221221111112122221112211212222122111121212221111221121111111212112222121111111111111111111111111", "positions_angstrom": [[1.875, 0.462, 11.89], [8.244, 7.063, 5.341], [1.873, 1.411, 7.16], [0.489, 1.264, 12.229], [0.674, 2.128, 13.566], [2.406, 6.247, 10.337], [1.326, 9.439, 7.429], [7.325, 5.684, 11.122], [9.688, 2.647, 9.731], [7.905, 9.722, 8.636], [1.195, 4.853, 12.262], [9.821, 8.393, 6.619], [5.94, 6.172, 11.689], [9.624, 0.437, 12.468], [4.308, 3.884, 6.549], [10.017, 6.232, 14.035], [5.769, 3.173, 10.02], [9.495, 9.501, 8.966], [7.973, 9.884, 5.425], [5.726, 4.216, 5.826], [7.394, 2.097, 5.693], [3.8, 10.243, 7.654], [8.209, 10.343, 15.737], [7.485, 3.846, 7.742], [7.298, 5.752, 9.494], [7.238, 3.66, 6.129], [0.405, 1.994, 6.909], [0.155, 2.357, 11.007], [3.445, 5.604, 12.906], [1.698, 5.361, 7.896], [7.327, 3.233, 14.972], [2.68, 9.256, 8.277], [3.348, 3.925, 10.719], [3.016, 9.958, 11.303], [8.231, 2.043, 10.027], [7.784, 0.582, 7.755], [1.443, 4.853, 6.365], [3.001, 4.612, 5.855], [7.248, 3.04, 16.661], [8.394, 4.509, 5.351], [8.338, 4.94, 8.6], [3.43, 1.327, 7.55], [1.965, 6.646, 8.835], [0.536, 7.417, 8.892], [6.174, 10.355, 11.323], [4.382, 4.26, 8.153], [9.468, 4.258, 9.598], [0.031, 8.687, 8.022], [7.431, 8.528, 7.598], [2.441, 9.575, 9.849], [4.402, 7.813, 14.504], [3.382, 10.075, 14.216], [0.649, 3.451, 6.272], [0.347, 5.81, 5.562], [6.948, 9.852, 9.957], [4.195, 2.248, 6.462], [9.213, 5.822, 5.877], [9.158, 5.789, 7.504], [2.625, 5.161, 11.55], [9.852, 1.128, 6.029], [8.597, 3.774, 14.228], [3.343, 0.296, 15.733], [8.248, 0.815, 6.201], [3.086, 7.684, 8.216], [8.273, 8.459, 6.182], [10.147, 2.132, 8.305], [0.969, 2.33, 15.184], [4.268, 3.371, 9.512], [3.798, 1.894, 9.022], [7.0, 2.657, 10.872], [8.708, 6.219, 11.669], [1.482, 3.822, 15.251], [9.201, 1.138, 22.384], [5.277, 9.975, 23.084], [0.044, 5.017, 20.028], [4.003, 2.832, 24.282], [5.476, 6.296, 22.772], [3.285, 9.785, 20.087], [9.64, 7.881, 21.841], [1.971, 4.441, 20.541], [9.08, 8.597, 13.797], [7.338, 5.08, 19.024], [5.372, 1.203, 18.568], [2.896, 7.858, 24.028], [0.776, 9.87, 20.615], [1.109, 4.508, 22.589], [5.37, 2.762, 22.742], [7.83, 1.096, 23.92], [0.439, 6.505, 22.572], [9.874, 9.472, 17.782], [4.916, 6.304, 20.686], [4.652, 8.046, 17.035], [2.656, 4.511, 23.891], [3.457, 9.813, 24.477], [8.969, 3.895, 22.023], [7.274, 6.934, 21.687], [0.038, 2.706, 22.848], [2.085, 0.854, 20.149], [6.076, 8.244, 23.573], [6.925, 6.083, 24.269], [3.863, 4.416, 22.246], [6.391, 4.481, 22.365], [6.082, 4.402, 15.031], [8.79, 9.617, 23.882], [1.202, 8.453, 23.119], [6.623, 6.864, 19.782], [7.672, 0.272, 18.221], [8.168, 10.407, 13.69], [8.844, 4.066, 20.006], [8.052, 7.717, 23.443], [6.086, 9.361, 16.59], [9.199, 2.765, 24.401], [3.497, 2.485, 19.833], [1.526, 2.841, 24.454], [1.627, 6.267, 24.333], [1.18, 0.85, 22.913], [5.175, 8.092, 18.938], [6.499, 0.915, 16.566], [6.466, 6.784, 17.041], [5.901, 9.5, 21.063], [10.288, 9.946, 22.32], [3.93, 7.886, 22.37], [1.124, 1.094, 18.512], [3.562, 7.873, 20.316], [6.214, 0.152, 24.659], [6.12, 4.829, 17.105], [8.1, 7.889, 18.918], [9.057, 2.367, 19.175], [5.931, 2.516, 20.495], [6.999, 0.351, 20.25], [9.802, 1.021, 17.792], [1.62, 6.126, 16.568], [7.963, 4.409, 23.767], [10.162, 1.946, 16.094], [6.494, 1.034, 22.355], [1.955, 6.525, 21.029], [9.054, 7.414, 15.974], [6.724, 2.848, 24.25], [9.355, 6.142, 23.779], [3.88, 1.036, 22.406], [4.082, 6.124, 24.291], [8.03, 8.716, 17.074], [2.756, 1.232, 24.052], [1.16, 2.614, 20.982], [2.658, 5.947, 17.614], [9.946, 8.516, 19.656], [7.494, 6.691, 14.174], [8.89, 7.217, 14.447], [5.056, 3.702, 18.38], [3.347, 9.521, 16.723], [1.625, 5.71, 14.397], [2.482, 4.81, 18.614], [7.523, 4.005, 11.628], [4.941, 2.487, 19.293], [3.187, 8.575, 13.873], [3.194, 8.63, 12.298], [7.014, 1.673, 14.563], [2.812, 7.29, 18.398], [4.102, 5.84, 16.925], [4.56, 10.42, 11.126], [6.579, 1.394, 11.769], [8.697, 9.953, 20.655], [6.691, 9.574, 12.636], [5.487, 6.111, 13.658], [1.922, 7.929, 14.325], [9.608, 4.598, 12.572], [4.653, 1.193, 15.918], [2.042, 1.204, 15.667]]}, "structure_after_r2SCAN": {"cell_angstrom": [10.5, 10.5, 30.0], "elements": "O O O Si O O O Si Si Si O O O O Si O O O O O O O O O O Si Si O O O Si Si O Si O O Si O O O Si Si Si O Si O O Si O O O O O O O O Si O Si O O Si Si O Si O Si Si O Si O O O Hf O O Hf O O Hf O O O Hf O O Hf Hf Hf O O Hf Hf O O O Hf Hf O O O O O O O Hf O Hf Hf Hf O O O O O O O Hf O O Hf O O Hf O Hf O O O Hf Hf O Hf O O O O O O O O Hf Hf O P Lu O P O O Lu O O P P O O O O O O O O Lu O Lu O O", "tags": "100111011010110110000010100110101110001000001010011100100010110000110111221221111112122221112211212222122111121212221111221121111111212112222121111111111111111111111111", "positions_angstrom": [[1.948, 0.54, 11.849], [8.244, 7.063, 5.341], [1.873, 1.411, 7.16], [0.579, 1.352, 12.201], [0.785, 2.144, 13.569], [2.46, 6.25, 10.314], [1.326, 9.439, 7.429], [7.309, 5.73, 11.066], [9.739, 2.674, 9.732], [7.905, 9.722, 8.636], [1.293, 4.858, 12.213], [9.821, 8.393, 6.619], [5.939, 6.238, 11.646], [9.698, 0.544, 12.352], [4.308, 3.884, 6.549], [10.116, 6.33, 13.833], [5.824, 3.085, 9.961], [9.495, 9.501, 8.966], [7.973, 9.884, 5.425], [5.726, 4.216, 5.826], [7.394, 2.097, 5.693], [3.8, 10.243, 7.654], [8.378, 10.407, 15.517], [7.485, 3.846, 7.742], [7.257, 5.747, 9.443], [7.238, 3.66, 6.129], [0.405, 1.994, 6.909], [0.257, 2.457, 10.981], [3.512, 5.687, 12.882], [1.698, 5.361, 7.896], [7.513, 3.348, 14.856], [2.68, 9.256, 8.277], [3.466, 3.943, 10.739], [3.06, 10.015, 11.267], [8.304, 2.056, 10.07], [7.784, 0.582, 7.755], [1.443, 4.853, 6.365], [3.001, 4.612, 5.855], [7.49, 3.177, 16.54], [8.394, 4.509, 5.351], [8.338, 4.94, 8.6], [3.43, 1.327, 7.55], [1.965, 6.646, 8.835], [0.536, 7.417, 8.892], [6.182, 10.378, 11.304], [4.382, 4.26, 8.153], [9.48, 4.285, 9.606], [0.031, 8.687, 8.022], [7.431, 8.528, 7.598], [2.45, 9.582, 9.846], [4.528, 7.946, 14.453], [3.474, 10.19, 14.15], [0.649, 3.451, 6.272], [0.347, 5.81, 5.562], [6.952, 9.869, 9.946], [4.195, 2.248, 6.462], [9.213, 5.822, 5.877], [9.158, 5.789, 7.504], [2.723, 5.186, 11.529], [9.852, 1.128, 6.029], [8.786, 3.874, 14.105], [3.523, 0.422, 15.663], [8.248, 0.815, 6.201], [3.086, 7.684, 8.216], [8.273, 8.459, 6.182], [10.147, 2.132, 8.305], [1.138, 2.435, 15.152], [4.318, 3.355, 9.5], [3.798, 1.894, 9.022], [7.046, 2.667, 10.871], [8.705, 6.289, 11.54], [1.68, 3.916, 15.168], [9.475, 1.27, 22.198], [5.552, 10.107, 22.899], [0.3, 5.09, 19.826], [4.278, 2.964, 24.096], [5.751, 6.427, 22.586], [3.688, 9.939, 19.962], [9.904, 8.025, 21.661], [2.252, 4.545, 20.374], [9.155, 8.668, 13.534], [7.588, 5.224, 18.863], [5.689, 1.361, 18.412], [3.171, 7.99, 23.843], [1.178, 9.868, 20.5], [1.383, 4.64, 22.403], [5.645, 2.894, 22.556], [8.105, 1.227, 23.734], [0.714, 6.636, 22.386], [10.154, 9.597, 17.594], [5.182, 6.449, 20.514], [4.876, 8.182, 16.885], [2.931, 4.643, 23.706], [3.732, 9.944, 24.291], [9.248, 4.039, 21.848], [7.556, 7.043, 21.502], [0.313, 2.838, 22.663], [2.414, 0.937, 20.095], [6.35, 8.375, 23.388], [7.2, 6.215, 24.083], [4.137, 4.547, 22.06], [6.665, 4.613, 22.179], [6.259, 4.49, 14.919], [9.065, 9.748, 23.696], [1.477, 8.585, 22.933], [6.888, 7.047, 19.601], [7.954, 0.363, 18.033], [8.226, 10.479, 13.522], [9.072, 4.204, 19.849], [8.326, 7.849, 23.258], [6.315, 9.483, 16.482], [9.474, 2.897, 24.216], [3.786, 2.58, 19.686], [1.8, 2.973, 24.268], [1.901, 6.398, 24.147], [1.455, 0.981, 22.728], [5.411, 8.235, 18.788], [6.712, 1.026, 16.42], [6.695, 6.91, 16.938], [6.352, 9.617, 20.887], [10.562, 10.077, 22.134], [4.205, 8.017, 22.184], [1.392, 1.196, 18.49], [3.815, 8.002, 20.142], [6.489, 0.284, 24.474], [6.378, 4.953, 16.996], [8.434, 7.991, 18.766], [9.203, 2.42, 19.175], [6.215, 2.69, 20.338], [7.397, 0.516, 20.081], [10.076, 1.13, 17.782], [1.793, 6.213, 16.48], [8.237, 4.541, 23.581], [10.358, 2.11, 16.119], [6.768, 1.166, 22.169], [2.196, 6.642, 20.838], [9.244, 7.571, 15.76], [6.999, 2.98, 24.064], [9.63, 6.273, 23.594], [4.155, 1.168, 22.22], [4.356, 6.255, 24.105], [8.288, 8.855, 16.932], [3.03, 1.363, 23.867], [1.462, 2.732, 20.842], [2.894, 6.054, 17.46], [10.334, 8.582, 19.44], [7.6, 6.775, 14.073], [9.001, 7.326, 14.252], [5.291, 3.85, 18.242], [3.556, 9.648, 16.651], [1.697, 5.808, 14.315], [2.773, 4.91, 18.458], [7.503, 4.056, 11.596], [5.225, 2.624, 19.146], [3.29, 8.684, 13.84], [3.27, 8.702, 12.267], [7.186, 1.798, 14.448], [3.044, 7.403, 18.24], [4.308, 5.965, 16.727], [4.586, 10.513, 11.07], [6.662, 1.394, 11.786], [9.137, 10.145, 20.365], [6.674, 9.577, 12.607], [5.564, 6.193, 13.631], [2.041, 8.033, 14.322], [9.691, 4.69, 12.394], [4.86, 1.288, 15.788], [2.225, 1.335, 15.658]]}, "run_times": ["melt and quench of 2 cells with the learned potential PET-MAD, 64 runs (168 atoms): 2,691 to 5,800 s each on 4 vCPUs (AMD EPYC, Intel Xeon).", "r²SCAN relaxation, 128 runs (168 atoms): 142 to 1,393 s each on 16 vCPUs (AMD EPYC, Intel Xeon).", "HSE06 single point, 4 runs (168 atoms): 432 to 876 s each on 16 vCPUs (AMD EPYC, Intel Xeon)."]}